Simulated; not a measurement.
{"formula": "BiScTe3", "space_group": "R3m", "property": "Bader charges", "method": {"name": "r²SCAN+rVV10, with Bader's analysis of the density", "program": "our DFT code", "known_error": "In our tests on over 100 crystals, our DFT code's and VASP's mean charges of an element differed by 0.01 e in the median, and by about 0.3 e at most, in perchlorates, where our DFT code's match a calculation with all the electrons."}, "notes": ["Sites are numbered by element in the order of the structure's list, and are given only where an element's atoms differ by 0.05 e or more.", "A Bader charge is not an oxidation state: in a salt it's usually smaller, and in an alloy it also counts how the atoms share the space.", "Our own script averages the atoms' charges, and gives any maximum of the density on a bond between two like atoms of a non-metal or metalloid to those atoms.", "The values leave out spin–orbit coupling.", "The remaining notes are on the crystal's structure and ground state.", "Without spin–orbit coupling, the gap in r²SCAN+rVV10 of a compound of Pb, Bi or Po can be far wider than the real one, as it is in PbTe and Bi₂Te₃.", "With spin–orbit coupling a gap in r²SCAN+rVV10 is usually too narrow, so it needn't be nearer the real one than the gap without."], "structure": {"cell": {"a": 4.248, "c": 30.96}, "sites": [["Bi", "3a", 0, 0, 0], ["Sc", "3a", 0, 0, 0.2038], ["Te", "3a", 0, 0, 0.3895], ["Te", "3a", 0, 0, 0.5946], ["Te", "3a", 0, 0, 0.8221]], "relaxed_in": "r²SCAN+rVV10", "starting_structure": "a calculated one, made by putting other elements into a structure from the Materials Project or the Crystallography Open Database and relaxing it with the learned potential PET-OMat"}, "values": {"mean_charges_e": {"Bi": 0.76, "Sc": 1.68, "Te": -0.81}, "charges_of_unlike_sites_e": {"Te1": -0.35, "Te2": -1.04, "Te3": -1.05}, "mean_basin_volumes_Å3": {"Bi": 26.9, "Sc": 12.2, "Te": 40.8}}, "ground_state": {"method": "r²SCAN+rVV10", "program": "our DFT code", "energy_above_hull_meV_per_atom": 23, "magnetic_order": "none"}, "run_times": {"this_property": ["Our DFT code, r²SCAN+rVV10 single point with Bader charges (5 atoms, 338 k-points): 22 s on 4 vCPUs (AMD EPYC)."]}}